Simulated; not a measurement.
{"formula": "NaHgBrF2", "space_group": "P2_1/m", "property": "spin–orbit splittings at the band edges", "method": {"name": "r²SCAN with spin–orbit coupling", "program": "dft", "known_error": "In our tests on 11 semiconductors with no atom heavier than tellurium, r²SCAN's split-off energies were typically 5% under the measured ones (in Carrier and Wei, arXiv:cond-mat/0403409), while its gaps are usually too narrow, and its spin splittings have had only one test against measurement (Sakano et al., arXiv:1205.3005)."}, "notes": ["The bands, and so the gap, were made self-consistent with spin–orbit coupling, with no atom moved.", "The crystal has an inversion, which with time reversal keeps every level twofold, so no band's spins are split.", "Coordinates of k are in the reciprocal axes of the conventional cell.", "The remaining notes are on the crystal's structure and ground state.", "The gap of a halide in r²SCAN+rVV10 is typically 25 to 35% too narrow, by our tests."], "structure": {"cell": {"a": 6.195, "b": 4.261, "c": 7.569, "beta": 105.02}, "sites": [["Na", "2e", 0.1555, 0.25, 0.4196], ["Hg", "2e", 0.1964, 0.25, 0.9097], ["Br", "2e", 0.5259, 0.25, 0.7748], ["F", "2e", 0.0052, 0.25, 0.1151], ["F", "2e", 0.9446, 0.25, 0.6185]], "relaxed_in": "r²SCAN+rVV10", "starting_structure": "a calculated one from the Alexandria database"}, "values": {"r²SCAN_gap_without_the_coupling_eV": 2.62, "r²SCAN_gap_with_the_coupling_eV": 2.54, "valence_top_at": "zone-boundary point k = (0, 0, 0.5)", "conduction_bottom_at": "Γ", "valence_spin_splitting_meV": 0, "valence_spin_splitting_coefficient_α_eV_Å": 0, "conduction_spin_splitting_meV": 0, "conduction_spin_splitting_coefficient_α_eV_Å": 0}, "ground_state": {"method": "r²SCAN+rVV10", "program": "dft", "energy_above_hull_meV_per_atom": 47, "magnetic_order": "none"}, "notes_on_the_results": {"notes": ["Without the coupling, neither edge is a threefold level that lies clear of the other bands, so no split-off energy is given."]}, "run_times": {"this_property": ["r²SCAN single point, 2 runs (10 atoms): 11 s (48 k-points) and 22 s (200 k-points) on 4 vCPUs (Intel Xeon).", "r²SCAN single point with band energies (10 atoms, 48 k-points, bands at 120 k-points): 4 s on 16 vCPUs (AMD EPYC).", "r²SCAN single point with band energies, 2 runs (10 atoms, 48 k-points): 10 s (bands at 9 k-points) and 13 s (bands at 34 k-points) on 4 vCPUs (Intel Xeon).", "r²SCAN+SOC single point with band energies (10 atoms, 48 k-points, with a search for the band edges over many further k-points): 11 s on 16 vCPUs (Intel Xeon).", "Together these used 7.7 vCPU-minutes."]}}